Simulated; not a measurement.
{"formula": "NaLa6OsI12", "space_group": "R-3", "property": "surface energy and band edges", "of": {"face": "(1 0 -1 1)", "termination": "half a plane of Na, with I at 0.28 Å beneath it as cut"}, "method": {"name": "r²SCAN+rVV10 on a slab", "program": "dft", "known_error": "Magnets with a gap are untested, and on ten faces of other crystals ionisation energies were on average 0.8 eV too low in r²SCAN and 0.4 eV off in HSE06, and up to 1.7 and 1.1 too low."}, "notes": ["The slab was started in the crystal's magnetic order, and no other was tried at the face.", "The band edges are the crystal's own, and leave out the face's states in the gap.", "The cut leaves half of one plane on each side, and a face that ends in a whole plane can have very different values.", "The cut breaks 3.1 Na–I (3.19 Å) and 2.1 La–I (3.39 Å) bonds per nm², for the two new faces together.", "The slab's atoms weren't shaken in DFT, so any distortion that orders the orbitals at the face may have been missed. In our tests with a U on six faces whose ions have a choice of orbitals, shaking lowered two surface energies, by 12 and 23%.", "The slab is bare and stoichiometric. A learned potential (PET-OMat) chose its cut and starting positions, from which r²SCAN+rVV10 relaxed it, with its middle held. A reconstruction may have been missed.", "The remaining notes are on the crystal's structure and ground state.", "With spin–orbit coupling a gap in r²SCAN+rVV10 is usually too narrow, so it needn't be nearer the real one than the gap without.", "r²SCAN+rVV10 can choose the wrong magnetic order, or give one to a crystal that really has none."], "caution": "Some of these results are doubtful; see the notes after them.", "structure": {"cell": {"a": 16.133, "c": 11}, "sites": [["Na", "3a", 0, 0, 0], ["La", "18f", 0.0455, 0.1621, 0.3481], ["Os", "3b", 0, 0, 0.5], ["I", "18f", 0.0196, 0.5883, 0.1653], ["I", "18f", 0.0515, 0.1829, 0.8368]], "relaxed_in": "r²SCAN+rVV10", "starting_structure": "a measured one from the Crystallography Open Database", "slab": {"atoms": 120, "thickness_A": 25.9, "surface_cell": {"a": 11.86, "b": 16.13, "gamma": 90.0}}}, "values": {"surface_energy_J_per_m2": 0.23, "ionisation_energy_eV": 4.03, "electron_affinity_eV": 3.2, "gap_at_face_eV": 0.35, "filled_surface_states_above_valence_top_eV": 0.3, "empty_surface_states_below_conduction_bottom_eV": 0.18, "tensile_surface_stress_averaged_over_directions_N_per_m": -0.1, "outer_atoms_move_out_from_slab_middle_A": {"Na": -0.28}}, "ground_state": {"method": "r²SCAN+rVV10", "program": "dft", "energy_above_hull_meV_per_atom": 0, "magnetic_order": "antiferromagnetic"}, "notes_on_the_results": {"notes": ["A calculation of the band edges in HSE06 failed.", "The values leave out spin–orbit coupling, which takes the crystal's gap from 0.83 to 0.68 eV, and can move both band edges.", "Another cut of this face, which the learned potential puts about as low or lower, wasn't calculated to the end or failed a check.", "The remaining notes are on the crystal's structure and ground state.", "The ground state's band edges weren't searched for again with spin–orbit coupling, so its gap with that may be too wide.", "Where a spin is spread over several atoms, as here, the gap in r²SCAN+rVV10 was typically about half of HSE06's in our tests."]}, "run_times": {"this_property": ["The learned potential PET-OMat, first guess at the structure, which DFT may not use (40 atoms): 10 s on 4 vCPUs (Intel Xeon).", "The learned potential PET-OMat, screening and relaxations of candidate slabs, 5 runs: from 10 s (at most 96 atoms) to 5.8 min (at most 135 atoms, 7 faces) on 16 vCPUs, summing to 15 min.", "r²SCAN+rVV10 relaxation in a fixed cell, 9 runs (spin-polarised, cell with vacuum): from 3.0 min (120 atoms, 4 k-points, 4 steps) to 15 min (120 atoms, 2 k-points, 8 steps) on 32 vCPUs, summing to 81 min.", "r²SCAN+rVV10 single point, 8 runs (spin-polarised): from 47 s (40 atoms, 24 k-points) to 14 min (80 atoms, 6 k-points, cell with vacuum) on 16 vCPUs, summing to 33 min.", "r²SCAN+rVV10 single point, 5 runs (120 atoms, spin-polarised, cell with vacuum): from 4.5 min (6 k-points) to 20 min (20 k-points) on 32 vCPUs, summing to 49 min.", "r²SCAN+rVV10 single point with band energies, 2 runs (120 atoms, 6 k-points, bands at 14 k-points, spin-polarised, cell with vacuum): 8.5 to 27 min each on 32 vCPUs.", "r²SCAN+rVV10 single point with band energies, 2 runs (40 atoms, bands at 1 k-point, spin-polarised): 20 s (4 k-points) and 27 s (3×3×3 k-mesh) on 16 vCPUs (AMD EPYC).", "HSE06 single point with band energies, 2 runs (40 atoms, 4 k-points, bands at 3 k-points, spin-polarised): 2.7 to 3.7 min each on 32 vCPUs (AMD EPYC).", "PBEsol+U single point, 4 runs (40 atoms, 4 k-points, spin-polarised): 22 to 48 s each on 4 vCPUs (AMD EPYC), summing to 2.3 min.", "PBEsol+U search for the lowest filling of the orbitals (40 atoms, 4 k-points, spin-polarised, light settings): 91 s on 4 vCPUs (AMD EPYC).", "HSE06 single point, out of memory, 2 runs (80 atoms, 2 k-points, spin-polarised, cell with vacuum): 14 to 23 s each on 16 vCPUs (AMD EPYC).", "r²SCAN+rVV10 single point, out of memory (200 atoms, 4 k-points, spin-polarised, cell with vacuum): 18 s on 16 vCPUs (Intel Xeon).", "Together these used 105 vCPU-hours.", "These runs were for 4 cuts of its faces together."]}}